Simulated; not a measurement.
{"material": "amorphous SiO₂/largely crystalline HfO₂ with an oxide layer of 50% La and 50% Na", "family": "dipole layers between amorphous silica and largely crystalline hafnia", "design": {"dopant": "Na", "codopant": "La", "share": 50}, "added_cations_1e14_per_cm2": {"La": 3.63, "Na": 3.63}, "method": "Learned potentials made this structure. NEP89 quenched the two films, and PET-MAD relaxed them, and then, with every mass set to 25 u, melted the middle of the stack at 5000 K, held it at 3200 K for 4.5 ps, cooled it to 1400 K in 9 ps and then to 100 K, and relaxed it. r²SCAN at 500 eV (PAW, Γ point, dipole correction) then relaxed it for up to 12 steps, towards 0.12 eV/Å. Atoms tagged 0 stayed where the potentials put them, and those tagged 2 moved as one body. The undoped stacks' and crystalline oxides' values were calculated beforehand in the DFT code, with the same PAW files. A threshold shift is the vacuum step of a blank, which is the same stack with a layer of HfO₂, less this stack's.", "check_against_measurements": "This method missed its check: for six elements, differences between mean shifts were 0.32 V off, where 0.25 was allowed and predicting no change gives 0.44. That supports a large change's direction, and not its size. The other quantities are unchecked. No measured shift was compared for Na.", "limits": "There is no silicon channel, gate metal or fixed charge, and the layer was put at the interface by hand. The potentials have no explicit long-range electrostatics. PET-MAD's energies favour large dipoles more than r²SCAN's do, so it probably exaggerates differences between layers. The slab's free faces can set its gap. The melt's height is fixed by an assumed volume for each oxide, which the added thickness mostly repeats.", "note": "This is one small glass. Its step scatters from glass to glass by 0.6 to 1.2 V, depending on the layer, so only the mean of many is a prediction. A state's shares are as the DFT code divides it among the atoms, and another division would give other shares.", "zero_of_the_shifts": "The blank only adds HfO₂ to HfO₂, which should shift nothing, yet its vacuum step lies 0.26 ± 0.05 V from that of the stack with no layer, for an unknown cause. So the zero of these shifts is unsure by about that much, and those from the blank were mostly more negative than the measured ones.", "threshold_shift_of_all_cells_V": {"mean": -1.167, "standard_error": 0.083, "cells": 125, "mean_from_the_stack_with_no_layer": -0.897}, "r2SCAN": {"vacuum_step_hafnia_less_silica_eV": -0.194, "slab_gap_eV": 3.892, "highest_filled_state_shares": {"O": 0.94, "Si": 0.0, "Hf": 0.04, "La": 0.02, "Na": 0.0}, "lowest_empty_state_shares": {"O": 0.66, "Si": 0.25, "Hf": 0.02, "La": 0.02, "Na": 0.05}, "threshold_shift_V": -1.809, "largest_force_left_eV_per_angstrom": 0.083, "dopants": {"La": {"effective_coordination_number": 5.54, "oxygen_bond_angstrom": 2.401, "share_of_its_oxygens_on_Si": 0.43, "share_of_its_oxygens_on_Hf": 0.76}, "Na": {"effective_coordination_number": 4.79, "oxygen_bond_angstrom": 2.475, "share_of_its_oxygens_on_Si": 0.87, "share_of_its_oxygens_on_Hf": 0.13}}, "Si_O_Si_bridges": 43, "oxygens_on_one_Si": 10, "O_O_bonds": 0}, "structure_from_the_learned_potentials": {"cell_angstrom": [10.5, 10.5, 30.0], "elements": "O O Si O Si Si Si O O O O Si O O O O O O O Si O Si O Si O Si Si O O Si O Si O O O O O Si O O Si O Si Si O O Si O O O O Si Si O O O Si O Si O O O O O O O O Si O Si Si O Hf O O Hf O Hf O O Hf O Hf O O O O O Hf Hf O O Hf O O O O Hf O O Hf O O O O O O O Hf Hf O O O O Hf O Hf O Hf Hf O O Hf Hf Hf O O Hf O O Hf O Hf O O O O Hf O Hf O O O O O La O Na O Na Na La O O O O Na La O La", "tags": "0111000110110110100101010110110110111100010001011111101100011000100111012211111112222121122112112121121111221221212222211222112122222111221121211111111111111111", "positions_angstrom": [[1.367, 3.552, 9.491], [9.629, 5.518, 11.444], [5.77, 4.588, 10.696], [3.189, 2.988, 13.579], [2.68, 0.043, 7.696], [1.785, 3.06, 7.995], [7.221, 2.867, 6.38], [3.838, 9.886, 13.552], [8.844, 10.301, 11.275], [1.906, 1.447, 7.928], [7.489, 8.057, 11.567], [4.449, 10.148, 12.094], [5.672, 4.278, 9.083], [7.606, 1.728, 15.176], [5.594, 7.761, 13.494], [3.459, 10.0, 9.042], [4.037, 1.201, 11.733], [0.466, 3.497, 7.07], [2.461, 7.602, 9.022], [8.255, 5.174, 14.42], [6.526, 1.433, 5.979], [0.032, 10.002, 14.073], [8.234, 2.994, 7.732], [7.396, 9.618, 11.045], [9.153, 5.465, 7.002], [6.541, 7.0, 12.411], [6.351, 2.76, 14.914], [6.089, 9.77, 7.213], [6.08, 10.176, 11.796], [5.638, 8.488, 14.983], [8.081, 5.749, 9.32], [10.45, 10.234, 11.001], [9.421, 3.331, 10.094], [5.876, 3.805, 6.593], [8.977, 5.992, 15.555], [0.426, 9.593, 12.456], [5.668, 6.123, 11.335], [0.394, 2.85, 10.585], [10.291, 7.312, 8.315], [7.688, 7.738, 7.79], [4.943, 3.433, 7.903], [4.297, 8.356, 15.892], [8.811, 6.591, 8.123], [9.366, 3.856, 6.85], [3.839, 0.305, 6.548], [3.844, 8.823, 11.186], [5.399, 0.698, 6.945], [0.739, 3.491, 12.024], [1.009, 5.937, 13.267], [7.64, 6.174, 13.267], [0.538, 8.722, 14.919], [0.069, 4.834, 12.652], [8.614, 4.683, 10.461], [5.242, 8.067, 9.003], [7.259, 4.146, 11.16], [8.873, 10.043, 14.232], [3.756, 8.474, 9.574], [8.5, 3.417, 5.46], [6.584, 8.789, 8.38], [4.628, 3.738, 11.431], [9.428, 4.243, 13.716], [1.533, 9.385, 7.399], [3.312, 3.668, 7.693], [7.314, 9.8, 9.429], [6.636, 7.682, 15.986], [0.505, 9.265, 9.792], [5.182, 1.82, 8.135], [7.763, 0.11, 15.327], [5.217, 2.728, 16.083], [4.343, 2.605, 12.546], [1.046, 8.33, 8.578], [0.48, 1.232, 10.699], [8.46, 9.596, 23.006], [4.962, 0.532, 24.533], [8.524, 1.527, 20.582], [3.273, 7.948, 20.443], [1.525, 9.174, 20.84], [4.865, 3.87, 17.8], [6.776, 1.247, 18.8], [6.667, 9.01, 18.704], [10.223, 2.654, 20.389], [10.207, 5.464, 22.724], [1.455, 4.345, 23.009], [3.21, 0.208, 22.721], [3.208, 5.455, 22.715], [8.476, 9.354, 20.759], [10.21, 0.213, 22.713], [10.058, 1.384, 18.518], [10.264, 8.039, 20.31], [6.71, 6.931, 24.106], [1.458, 0.53, 24.534], [5.104, 6.88, 19.856], [5.385, 7.288, 17.699], [1.455, 2.972, 24.484], [3.182, 4.513, 18.938], [4.923, 9.257, 20.888], [4.955, 2.974, 24.488], [8.4, 5.269, 19.294], [3.207, 2.93, 22.528], [7.225, 6.527, 18.248], [6.634, 2.605, 20.431], [8.457, 5.784, 24.54], [3.651, 8.405, 18.488], [1.402, 4.139, 20.882], [1.578, 2.742, 16.438], [4.693, 5.618, 16.967], [10.208, 8.187, 22.527], [6.709, 8.185, 22.523], [6.729, 7.951, 20.434], [10.209, 6.934, 24.112], [4.959, 5.782, 24.529], [9.967, 6.528, 18.765], [10.21, 2.937, 22.526], [8.408, 4.027, 20.887], [3.21, 6.929, 24.102], [3.209, 8.181, 22.518], [10.21, 1.68, 24.107], [6.711, 0.212, 22.716], [6.71, 1.678, 24.111], [3.296, 3.038, 20.427], [8.297, 10.231, 16.787], [8.46, 0.53, 24.534], [1.459, 9.595, 23.005], [3.209, 1.678, 24.112], [8.484, 0.143, 19.003], [3.654, 2.21, 18.368], [8.458, 8.226, 24.479], [1.275, 5.287, 18.851], [4.958, 8.223, 24.477], [8.461, 2.972, 24.481], [4.958, 4.341, 23.009], [6.71, 5.46, 22.717], [8.459, 4.347, 23.011], [7.054, 4.213, 14.906], [5.691, 2.364, 13.481], [1.612, 6.817, 20.084], [1.461, 8.224, 24.478], [4.96, 9.595, 23.005], [5.023, 4.06, 20.937], [1.528, 1.574, 17.983], [1.461, 5.783, 24.535], [10.113, 4.017, 18.87], [6.704, 2.933, 22.53], [1.609, 1.788, 20.036], [8.38, 6.759, 20.675], [4.784, 0.143, 18.817], [6.297, 9.995, 14.928], [2.024, 4.73, 15.174], [9.981, 9.116, 18.655], [9.659, 7.508, 12.866], [9.957, 2.568, 15.4], [8.836, 7.789, 16.913], [6.637, 3.932, 18.789], [4.857, 1.595, 20.59], [1.616, 6.074, 17.076], [0.712, 0.883, 14.437], [2.363, 7.909, 12.922], [2.058, 8.237, 16.717], [2.398, 0.058, 17.131], [2.961, 1.219, 15.01]]}, "structure_after_r2SCAN": {"cell_angstrom": [10.5, 10.5, 30.0], "elements": "O O Si O Si Si Si O O O O Si O O O O O O O Si O Si O Si O Si Si O O Si O Si O O O O O Si O O Si O Si Si O O Si O O O O Si Si O O O Si O Si O O O O O O O O Si O Si Si O Hf O O Hf O Hf O O Hf O Hf O O O O O Hf Hf O O Hf O O O O Hf O O Hf O O O O O O O Hf Hf O O O O Hf O Hf O Hf Hf O O Hf Hf Hf O O Hf O O Hf O Hf O O O O Hf O Hf O O O O O La O Na O Na Na La O O O O Na La O La", "tags": "0111000110110110100101010110110110111100010001011111101100011000100111012211111112222121122112112121121111221221212222211222112122222111221121211111111111111111", "positions_angstrom": [[1.367, 3.552, 9.491], [9.677, 5.487, 11.394], [5.794, 4.532, 10.69], [3.251, 2.929, 13.518], [2.68, 0.043, 7.696], [1.785, 3.06, 7.995], [7.221, 2.867, 6.38], [3.873, 9.79, 13.526], [8.849, 10.283, 11.27], [1.906, 1.447, 7.928], [7.507, 8.006, 11.515], [4.458, 10.072, 12.068], [5.672, 4.278, 9.083], [7.661, 1.532, 15.04], [5.581, 7.67, 13.387], [3.459, 10.0, 9.042], [3.981, 1.097, 11.67], [0.466, 3.497, 7.07], [2.461, 7.602, 9.022], [8.219, 4.991, 14.306], [6.526, 1.433, 5.979], [0.025, 9.858, 14.033], [8.234, 2.994, 7.732], [7.412, 9.583, 11.042], [9.153, 5.465, 7.002], [6.571, 6.932, 12.347], [6.382, 2.527, 14.766], [6.089, 9.77, 7.213], [6.082, 10.12, 11.775], [5.632, 8.31, 14.906], [8.081, 5.749, 9.32], [10.453, 10.21, 11.003], [9.433, 3.307, 10.057], [5.876, 3.805, 6.593], [8.956, 5.682, 15.514], [0.458, 9.535, 12.417], [5.683, 6.063, 11.284], [0.397, 2.815, 10.566], [10.291, 7.312, 8.315], [7.688, 7.738, 7.79], [4.943, 3.433, 7.903], [4.288, 8.099, 15.774], [8.811, 6.591, 8.123], [9.366, 3.856, 6.85], [3.839, 0.305, 6.548], [3.835, 8.771, 11.174], [5.399, 0.698, 6.945], [0.782, 3.444, 11.99], [1.014, 5.85, 13.267], [7.656, 6.09, 13.208], [0.536, 8.547, 14.826], [0.082, 4.766, 12.616], [8.635, 4.661, 10.442], [5.242, 8.067, 9.003], [7.288, 4.098, 11.134], [8.859, 9.818, 14.089], [3.756, 8.474, 9.574], [8.5, 3.417, 5.46], [6.584, 8.789, 8.38], [4.663, 3.638, 11.373], [9.394, 4.105, 13.564], [1.533, 9.385, 7.399], [3.312, 3.668, 7.693], [7.314, 9.8, 9.429], [6.655, 7.438, 15.823], [0.505, 9.265, 9.792], [5.182, 1.82, 8.135], [7.802, -0.09, 15.218], [5.26, 2.439, 15.932], [4.363, 2.493, 12.467], [1.046, 8.33, 8.578], [0.478, 1.205, 10.675], [8.595, 9.195, 22.792], [5.097, 0.131, 24.319], [8.656, 1.159, 20.424], [3.42, 7.527, 20.259], [1.646, 8.783, 20.637], [4.972, 3.568, 17.668], [6.912, 0.918, 18.629], [6.796, 8.685, 18.492], [10.331, 2.318, 20.192], [10.342, 5.063, 22.51], [1.59, 3.944, 22.796], [3.345, -0.193, 22.507], [3.343, 5.055, 22.501], [8.6, 8.972, 20.54], [10.345, -0.188, 22.499], [10.182, 1.06, 18.358], [10.414, 7.671, 20.105], [6.844, 6.531, 23.892], [1.592, 0.129, 24.32], [5.19, 6.513, 19.648], [5.426, 6.968, 17.514], [1.59, 2.572, 24.27], [3.285, 4.201, 18.748], [5.065, 8.864, 20.679], [5.089, 2.573, 24.274], [8.513, 4.927, 19.09], [3.342, 2.529, 22.314], [7.289, 6.239, 18.133], [6.762, 2.252, 20.232], [8.592, 5.383, 24.326], [3.742, 8.094, 18.323], [1.514, 3.782, 20.664], [1.691, 2.583, 16.391], [4.836, 5.277, 16.77], [10.343, 7.786, 22.313], [6.843, 7.784, 22.309], [6.872, 7.578, 20.206], [10.344, 6.533, 23.898], [5.094, 5.382, 24.315], [10.069, 6.197, 18.536], [10.345, 2.536, 22.312], [8.544, 3.662, 20.667], [3.345, 6.528, 23.889], [3.344, 7.781, 22.305], [10.345, 1.28, 23.894], [6.845, -0.188, 22.502], [6.845, 1.278, 23.897], [3.405, 2.695, 20.237], [8.405, 10.013, 16.641], [8.595, 0.13, 24.32], [1.594, 9.195, 22.791], [3.344, 1.278, 23.898], [8.616, -0.175, 18.846], [3.765, 1.888, 18.22], [8.593, 7.825, 24.265], [1.38, 4.931, 18.572], [5.093, 7.823, 24.263], [8.596, 2.571, 24.268], [5.093, 3.94, 22.795], [6.845, 5.059, 22.504], [8.594, 3.947, 22.797], [7.002, 4.016, 14.71], [5.722, 2.141, 13.333], [1.737, 6.464, 19.801], [1.596, 7.823, 24.264], [5.095, 9.194, 22.791], [5.149, 3.704, 20.695], [1.644, 1.299, 17.847], [1.596, 5.382, 24.321], [10.214, 3.674, 18.641], [6.839, 2.533, 22.316], [1.728, 1.427, 19.887], [8.512, 6.379, 20.494], [4.906, -0.198, 18.668], [6.308, 9.813, 14.9], [2.279, 4.57, 15.005], [10.155, 8.788, 18.448], [9.685, 7.414, 12.922], [10.012, 2.499, 15.437], [8.838, 7.538, 16.802], [6.778, 3.602, 18.58], [4.988, 1.24, 20.424], [1.766, 5.798, 16.86], [0.651, 0.746, 14.458], [2.39, 7.814, 12.989], [1.988, 8.023, 16.728], [2.498, -0.174, 16.925], [2.967, 1.09, 14.882]]}, "run_times": ["melt and quench of 2 cells with the learned potential PET-MAD, 64 runs (160 atoms): 2,275 to 6,032 s each on 4 vCPUs (AMD EPYC, Intel Xeon).", "r²SCAN relaxation, 125 runs (160 atoms): 146 to 963 s each on 16 vCPUs (AMD EPYC, Intel Xeon).", "HSE06 single point, 4 runs (160 atoms): 442 to 851 s each on 16 vCPUs (AMD EPYC, Intel Xeon)."]}